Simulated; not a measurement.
{"formula": "Cs2TaBr5Cl", "space_group": "I4mm", "property": "Bader charges", "method": {"name": "r²SCAN+rVV10, with Bader's analysis of the density", "program": "our DFT code", "known_error": "In our tests on over 100 crystals, our DFT code's and VASP's mean charges of an element differed by 0.01 e in the median, and by about 0.3 e at most, in perchlorates, where our DFT code's match a calculation with all the electrons."}, "notes": ["A Bader charge is not an oxidation state: in a salt it's usually smaller, and in an alloy it also counts how the atoms share the space.", "Our own script averages the atoms' charges, and gives any maximum of the density on a bond between two like atoms of a non-metal or metalloid to those atoms.", "The values leave out spin–orbit coupling.", "The remaining notes are on the crystal's structure and ground state.", "Without a U, the gap in r²SCAN+rVV10 of a compound with moments on an open d shell can be several times too narrow.", "The magnetic orders were compared without spin–orbit coupling, which is strong on Ta, and can change which is lowest.", "r²SCAN+rVV10 can choose the wrong magnetic order, or give one to a crystal that really has none."], "values": {"mean_charges_e": {"Cs": 0.86, "Ta": 2.1, "Br": -0.63, "Cl": -0.64}, "mean_basin_volumes_Å3": {"Cs": 36.6, "Ta": 13.3, "Br": 36.4, "Cl": 31.9}}, "structure": {"cell": {"a": 7.675, "c": 10.23}, "sites": [["Cs", "4b", 0, 0.5, 0], ["Ta", "2a", 0, 0, 0.2481], ["Br", "2a", 0, 0, 0.4966], ["Br", "8c", 0.2392, 0.2392, 0.25], ["Cl", "2a", 0, 0, 0.0167]], "relaxed_in": "r²SCAN+rVV10", "starting_structure": "a calculated one from the Alexandria database"}, "ground_state": {"method": "r²SCAN+rVV10", "program": "our DFT code", "energy_above_hull_meV_per_atom": 0, "magnetic_order": "antiferromagnetic"}, "run_times": {"this_property": ["Our DFT code, r²SCAN+rVV10 single point with Bader charges (18 atoms, 64 k-points, spin-polarised): 28 s on 16 vCPUs (AMD EPYC)."]}}